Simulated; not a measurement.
{"what": "Modifying a surface, as before an etch: added HCl, on bare rutile TiO₂(110)", "coverage": "6 HCl molecules in the cell, which is 5.2 per nm², or 1 for each (1×1) cell of the unreconstructed face", "series": "The coverage changes, through 1, 2, 3, 4, 6 and 9 in the cell.", "method": "Plane-wave PAW DFT in our DFT code, with a smooth cutoff centred on 570 eV, a Γ-centred 2×2 mesh, a dipole correction, and Gaussian smearing of 0.02 eV, extrapolated to zero. Slabs and gases were relaxed in r²SCAN+rVV10. RPBE, rev-vdW-DF2 and HSE06 are single points on the r²SCAN+rVV10 structures and lattice, and of those only rev-vdW-DF2 has dispersion. The cell keeps the untreated lattice, so a modified layer can be strained. Energies have no zero-point, thermal or spin–orbit terms, and none is a barrier. Each slab's energy had a search for lower electronic states, spin-polarised ones included (a lighter one in HSE06). Each gas is the lowest of a few shapes, in each functional's own lowest spin, which needn't be the measured ground state.", "starting_surface": "Ti₃₆H₁₂O₇₈, over 114.8 Å². The slab was cut from the bulk crystal, with 3 trilayers, of which the lowest is held. Its back has split water, which stands in for the crystal below. Binding on this face swings with the number of layers. On the bare slab, split water is bound about 0.1 eV (8%) more strongly than the mean for six and seven layers, and NH₃ within 2% of it. The slab's highest filled level lies in its lower half, about 0.3 eV inside the upper half's gap.", "search": "Basin hopping with short anneals, on the learned potentials PET-MAD-XS and PET-MAD-S (1.6), which have no spin, tried 16,014 structures, with the added atoms on the surface, in its bonds and beneath it. From the lowest, 400 more were tried on another learned potential. The lowest structures at a lower coverage (repeated at other sites) and with other added elements were also tried here, first on a learned potential. The surface's own atoms could move, but none was added or lost. A structure didn't count if a molecule had come off (but for a hydride that hydrogen bonds hold), if two like added atoms had bonded, if one lay among the held atoms, or if it stood over 6 Å above the starting top. DFT calculated 20 of them and relaxed 12, with PET-MAD-S choosing the optimiser's steps. The lowest in this cell needn't be the real surface's form, nor one that it can reach.", "known_errors": "This surface's values haven't been checked against measurements. On elemental metals, r²SCAN+rVV10 overbound 14 measured adatoms by a mean 12% of their bonds (0.41 eV), and RPBE erred by 5%. Against nine measured enthalpies of reactions among main-group gases, the bare electronic energies were off by a mean 2% (0.16 eV) in r²SCAN+rVV10, 8% in RPBE, 5% in rev-vdW-DF2 and 2% in HSE06. Against four of tungsten's fluorides, which also lack spin–orbit coupling, r²SCAN+rVV10 overbound by a mean 7% (0.9 eV). Removal energies haven't been checked against measurements, and aren't etch rates. They can jump by several eV between coverages, with how well the hole heals. Of about 1,600 whose remaining atoms another calculation also reached, a fifth were over 10% lower with the rest in its lowest known form. RPBE's removal energies can be far below the others'. In one test each on Si, TiN and HfO₂, relaxing the slabs in RPBE at its own volume raised them by 1, 5 and 19% (up to 0.65 eV), which closed under a fifth of that difference. A second search, twice as hard and from another seed, ended over 0.05 eV a cell above or below the first in 3 of 78 plain overlayers, and in 33 of 76 rebuilt layers. Those 33 differed by a median 3% of the mean reaction energy (0.04 eV), and four by over 10%. On the same structures and one k-point, VASP differed from our DFT code by a mean 0.7% in both 173 reaction energies (0.01 eV) and 100 removal energies (0.03 eV). Lower structures can still have been missed. A rebuilt layer's shift of levels depends on the structure that its search ended in, which all the methods share. In 76 such layers a second search moved it by a mean 22% (0.24 eV) in r²SCAN+rVV10, and by up to 2 eV, with a change of sign. It moved 78 plain overlayers' shifts by a mean 4%, and seven of those by 0.05 to 0.5 eV.", "lowest_structure_in_r²SCAN+rVV10": "Back bonds broken in the cell: 4. Added atoms that lie beneath a neighbour, other than H on N, O or a halogen: 0. Still whole: 0 of the 6 HCl. New bonds among the surface's own atoms: 2 Ti–O. Formed, and still on the surface: 2 H₂O (2 bonded to an atom of the surface).", "reaction_energies_eV (negative is downhill)": [{"reaction": "HCl(g) → HCl(surface, split or whole)", "mean_from_the_starting_surface": {"r²SCAN+rVV10": -1.21, "RPBE": -0.29, "rev-vdW-DF2": -1.03, "HSE06": -0.84}, "methods_on_its_sign": "they agree", "mean_from_4_to_6_in_the_cell": {"r²SCAN+rVV10": -0.95, "RPBE": 0.09, "rev-vdW-DF2": -0.79, "HSE06": -0.52}}], "taking_off_an_atom": {"about": "The energy to take one atom of the surface into the gas, alone or with ligands from within 5 Å. PET-MAD-S ranked up to 12 unlike atoms that have enough within that reach, mostly with only their own and the nearest others, and DFT relaxed what the easiest of those left behind. That had no further search, so each value is an upper bound on its reaction's energy in this cell. A lone atom was taken from a modified site. Bonds and moves are net changes, since a like atom can drop into the hole. Only these products were tried.", "from_this_surface": [{"leaves_as": "TiCl₄(g)", "its_unpaired_electrons_in_r²SCAN+rVV10": 0, "energy_eV": {"r²SCAN+rVV10": 4.18, "RPBE": -0.07, "rev-vdW-DF2": 3.38, "HSE06": 2.51}, "methods_on_the_sign": "they disagree, though the two with dispersion agree", "bonds_cut": {"Ti–O": 5, "Ti–Cl": 4}, "its_ligands": "It had 1 of its 4 ligands, and took 3 from other atoms.", "atoms_tried": 5, "largest_move_of_the_rest_Å": 1.53}, {"leaves_as": "H₂O(g)", "its_unpaired_electrons_in_r²SCAN+rVV10": 0, "energy_eV": {"r²SCAN+rVV10": 1.3, "RPBE": 0.32, "rev-vdW-DF2": 1.1, "HSE06": 0.93}, "methods_on_the_sign": "they agree", "bonds_cut": {"Ti–O": 1}, "its_ligands": "It had 2 of its 2 ligands already.", "atoms_tried": 10, "largest_move_of_the_rest_Å": 0.16}]}, "the_modified_layer": {"about": "All in r²SCAN+rVV10, as means over each group. For the surface's own atoms, two numbers are the values before and after the modification. Bonds are judged by distance. A back bond joins two of the starting surface's atoms, other than H and terminal groups, and counts as broken once it's 25% longer or another atom has gone into it. ICOHP (more negative for a stronger covalent bond, and not a bond energy) and the bond order ICOBI come from our DFT code's own, still provisional projection, and compare only between bonds of the same elements. Bader's charges are left out where their basins are in doubt. Löwdin's depend on the projection, and show only trends.", "added_atoms": [{"atoms": "4 Cl, bonded to 1 Ti", "height_over_those_Å": 2.35, "Bader_charge_e": -0.6, "Löwdin_charge_e": -0.35, "Cl–Ti": {"length_Å": 2.363, "range_Å": [2.3, 2.42], "ICOHP_eV": -3.58, "ICOBI": 0.7}}, {"atoms": "2 Cl, bonded to 2 Ti", "height_over_those_Å": 1.87, "Bader_charge_e": -0.6, "Löwdin_charge_e": -0.28, "Cl–Ti": {"length_Å": 2.431, "range_Å": [2.39, 2.47], "ICOHP_eV": -2.83, "ICOBI": 0.48}}, {"atoms": "6 H, bonded to 1 O", "height_over_those_Å": 0.55, "Bader_charge_e": 0.63, "Löwdin_charge_e": 0.4, "H–O": {"length_Å": 0.981, "ICOHP_eV": -8.88, "ICOBI": 0.7}}], "lowest_and_highest_added_atom_over_the_starting_top_Å": [0.55, 1.16], "mean_distance_to_the_nearest_like_added_atom_Å": {"Cl": 3.27, "H": 2.17}, "the_surface's_atoms": [{"atoms": "2 O, bonded to 1 H of the added atoms", "rise_Å": -0.02, "Bader_charge_e": [-1.04, -1.22], "change_of_Löwdin_charge_e": -0.1, "back_bonds_an_atom": {"before": 2.0, "kept": 2.0}, "kept_back_bonds": {"to": "Ti", "length_Å": [1.818, 1.977], "ICOHP_eV": [-6.06, -3.88], "ICOBI": [0.989, 0.551]}}, {"atoms": "2 O, bonded to 2 H of the added atoms", "rise_Å": 0.65, "Bader_charge_e": [-1.04, -1.25], "change_of_Löwdin_charge_e": -0.08, "back_bonds_an_atom": {"before": 2.0, "kept": 0.0, "broken": 2.0, "new": {"Ti": 1.0}}}, {"atoms": "8 Ti, bonded to 1 Cl of the added atoms", "rise_Å": -0.03, "Bader_charge_e": [2.33, 2.32], "change_of_Löwdin_charge_e": -0.06, "back_bonds_an_atom": {"before": 5.5, "kept": 5.0, "broken": 0.5}, "kept_back_bonds": {"to": "O", "length_Å": [1.961, 1.951], "ICOHP_eV": [-4.24, -4.27], "ICOBI": [0.636, 0.63]}}], "broken_back_bonds_in_the_cell": 4}, "levels_eV": {"about": "The edges are the highest filled and lowest empty levels on the mesh, from the vacuum over the top face. The whole slab's are often states of its untreated back, so the upper half's take only levels with a third or more of their weight above about the starting slab's middle, and can jump by 1 eV or more as a level crosses that share. They are a thin slab's, which may be surface states, and aren't the bulk's ionisation energy or electron affinity.", "edges": {"r²SCAN+rVV10": {"before": {"whole_slab": [-7.53, -5.29], "upper_half": [-7.93, -5.29]}, "after": {"whole_slab": [-7.6, -5.69], "upper_half": [-7.6, -5.52]}}, "HSE06": {"before": {"whole_slab": [-8.27, -4.87], "upper_half": [-8.65, -4.87]}, "after": {"whole_slab": [-8.18, -5.31], "upper_half": [-8.18, -5.12]}}}, "rise_of_the_vacuum_level_over_the_held_atoms'_potential": {"r²SCAN+rVV10": 0.47, "RPBE": 0.53, "rev-vdW-DF2": 0.39, "HSE06": 0.49}}, "other_structures": {"others_that_r²SCAN+rVV10_relaxed_to_within_0.01_to_0.2_eV_a_cell": 3, "some_with_other_sites_or_bonds (which needn't be the next lowest)": [{"r²SCAN+rVV10_energy_above_this_one_eV_a_cell": 1.19, "added_atoms": "4 Cl bonded to 1 Ti; 4 H bonded to 1 O; 2 Cl bonded to 1 H; 2 H bonded to 1 Cl. Broken bonds of the surface's own: 0."}]}, "structure": {"about": "Relaxed in r²SCAN+rVV10, in Cartesian Å, and without its 84 deepest atoms.", "cell": [[10.972, 0.0, 0.0], [3.312, 10.46, 0.0], [0.0, 0.0, 30.0]], "added": ["H 0.71 0.41 13.24", "H 6.47 4.79 13.24", "H 7.78 5.79 13.22", "H 13.68 9.87 13.22", "Cl 2.41 1.56 13.20", "Cl 4.77 3.65 13.20", "Cl 9.29 7.16 13.18", "Cl 12.17 8.51 13.18", "H 8.11 8.95 12.71", "H 2.37 6.72 12.71", "Cl 11.47 4.39 12.63", "Cl 6.68 0.81 12.63"], "others": ["O 10.93 0.05 12.73", "O 7.23 5.15 12.73", "O 7.64 9.51 12.06", "O 2.84 6.16 12.06", "O 5.24 7.84 12.01", "O 9.07 2.60 12.01", "Ti 2.38 1.74 10.90", "Ti 4.80 3.47 10.90", "Ti 4.13 7.00 10.86", "Ti 6.36 8.67 10.86", "Ti 7.95 1.79 10.86", "Ti 10.20 3.42 10.85", "O 2.83 3.63 10.82", "O 4.35 1.58 10.82", "O 11.45 1.90 10.79", "O 9.03 0.12 10.79", "O 10.00 8.87 10.79", "O 6.70 3.30 10.79", "O 11.46 6.80 10.79", "Ti 9.55 6.96 10.79", "O 9.12 5.09 10.79", "Ti 11.92 8.72 10.78", "O 5.22 5.37 10.78", "O 5.27 10.29 10.77", "O 7.58 7.10 10.74", "O 2.91 8.57 10.74", "Ti 7.17 5.24 10.67", "Ti 3.33 10.43 10.67", "Ti 1.73 5.23 10.66", "Ti 8.76 10.43 10.66", "O 11.46 4.36 9.55", "O 6.69 0.85 9.55", "O 9.08 2.60 9.51", "O 7.61 9.59 9.49", "O 2.88 6.07 9.49", "O 5.25 7.83 9.48", "O 4.77 3.49 8.83", "O 2.40 1.73 8.83", "O 11.93 8.70 8.82", "O 9.53 6.98 8.82", "O 0.00 0.01 8.80", "O 7.17 5.21 8.80"]}, "run_times": ["r²SCAN+rVV10 relaxation of the starting surface in our DFT code, with other functionals' single points (126 atoms): 2,396 s on 16 vCPUs (Intel Xeon).", "r²SCAN+rVV10 relaxations of a gas in our DFT code, with other functionals' single points, 3 runs (2 to 5 atoms): 163 to 800 s each on 8 vCPUs (AMD EPYC).", "relaxations with the treatment undone, on the learned potential PET-MAD-S (1.6): 28 s on 16 vCPUs (Intel Xeon).", "HSE06 single points in our DFT code, from r²SCAN+rVV10's states, 2 runs (126 to 138 atoms): 1,237 to 2,355 s each on 32 vCPUs (Intel Xeon).", "basin hopping on the learned potentials PET-MAD-XS and PET-MAD-S (1.6), 2 runs (138 atoms): 3,351 to 3,447 s each on 16 vCPUs (AMD EPYC, Intel Xeon).", "random changes to structures, with no calculation, 2 runs: 9 to 10 s each on 4 vCPUs (AMD EPYC, Intel Xeon).", "relaxations with a learned potential, and not DFT, 6 runs (138 atoms): 2 to 44 s each on one shared H100.", "r²SCAN+rVV10 relaxations of a coverage's candidates in our DFT code, with other functionals' single points (138 atoms): 8,132 s on 16 vCPUs (AMD EPYC 9755).", "r²SCAN+rVV10 relaxations of the surfaces that products leave behind, in our DFT code, with other functionals' single points (135 atoms): 1,464 s on 16 vCPUs (AMD EPYC)."]}